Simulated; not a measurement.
{"formula": "BaSrGeO4", "space_group": "P2_1/m", "property": "refractive index and optical absorption", "method": {"name": "r²SCAN by independent particles, moved to HSE06's gap, without excitons, local fields, phonons or spin–orbit coupling", "program": "dft", "known_error": "In our tests on 54 crystals with direct gaps over 1.2 eV, it missed the refractive index measured below the gap by 3% on average, while Abbe numbers were about a quarter too high, and absorption near the edge was often only half the measured."}, "notes": ["The remaining notes are on the crystal's structure and ground state.", "The gap in r²SCAN is typically 20 to 30% too narrow, by our tests."], "caution": "The crystal's structure or ground state is in some doubt; see the notes after the results.", "structure": {"cell": {"a": 5.833, "b": 5.937, "c": 7.264, "beta": 109}, "sites": [["Ba", "2e", 0.203, 0.25, 0.427], ["Sr", "2e", 0.3057, 0.25, 0.9656], ["Ge", "2e", 0.7445, 0.25, 0.8094], ["O", "2e", 0.9167, 0.25, 0.0578], ["O", "2e", 0.9354, 0.25, 0.6645], ["O", "4f", 0.4571, 0.5188, 0.2414]], "relaxed_in": "r²SCAN", "starting_structure": "a calculated one from the Alexandria database"}, "values": {"refractive_index_at_long_wavelengths": 1.76, "electronic_permittivity": 3.1, "refractive_index_at_589_nm": 1.79, "refractive_index_at_589_nm_by_polarisation": {"along b": 1.76, "at 34° from a": 1.78, "at 15° from c": 1.81}, "birefringence_at_long_wavelengths": 0.051, "birefringence_at_589_nm": 0.053, "abbe_number": 48, "onset_of_direct_absorption_at_1_per_μm_eV": 5.58, "onset_above_band_gap_eV": 0.09, "onset_of_direct_absorption_at_10_per_μm_eV": 6.49, "direct_absorption_at_589_nm_per_μm": 0, "efficiency_of_an_ideal_solar_cell_0.5_μm_thick_by_direct_absorption_percent": 0.0}, "ground_state": {"method": "r²SCAN", "program": "dft", "energy_above_hull_meV_per_atom": 62, "magnetic_order": "none"}, "notes_on_the_results": {"notes": ["Every transition is moved up by 0.97 eV, which makes the least direct gap 5.49 eV, as in HSE06. That is also its band gap.", "The transition across r²SCAN's least direct gap, at Γ, is allowed: its Kane energy 2|p|²/m is 1.50 eV, as a mean over polarisations.", "Some polarisation reaches 1 per μm at 5.50 eV, and at 6.01 eV all of them do, a spread of 0.51 eV. The first polarisation lies along b and the last at 19° from c, 90° apart.", "Up to 12 eV, the mean ε₂, smoothed by 0.1 eV, has peaks of 4.7 at 8.3 eV and 3.3 at 10.4 eV.", "The onsets share the error of HSE06's gap. In our tests on crystals other than halides to which it gave 4 to 6 eV, HSE06 missed 14 measured band gaps by 0.4 eV on average, nearly always too narrow, and 28 edges of absorption by as much, either way.", "The remaining notes are on the crystal's structure and ground state.", "The crystal lies 62 meV per atom above another structure of this formula, one built by analogy with a form of SrPbGeO₄, in space group P2_12_12_1."]}, "run_times": {"this_property": ["HSE06 single point with band energies (14 atoms, 24 k-points, bands at 5 k-points): 15 s on 16 vCPUs (AMD EPYC).", "r²SCAN single point with independent-particle optics (14 atoms, 72 k-points, 36-point k-mesh for the optics, 127 bands, k·p interpolation between the k-points): 53 s on 4 vCPUs (AMD EPYC).", "r²SCAN single point with independent-particle optics (14 atoms, 72 k-points, 1 k-point for the optics, 50 empty bands): 21 s on 4 vCPUs (AMD EPYC).", "Together these used 8.9 vCPU-minutes."]}}